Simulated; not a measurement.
{"formula": "La2GeB2O8", "space_group": "Pbcn", "property": "electric field gradients and quadrupole couplings", "method": {"name": "r²SCAN", "program": "dft", "known_error": "In our tests on 74 crystals, 83 quadrupole couplings of various elements lay typically 10% from the measured ones, and within 25% four times in five, though small ones can be far off."}, "notes": ["The gradients are for atoms at rest. Vzz is the tensor's principal value of largest size. A coupling is the size of eQVzz/h, for the isotope's tabulated quadrupole moment Q (Stone, IAEA, INDC(NDS)-0833, 2021). A site's number counts its element's sites in the structure's order.", "The remaining notes are on the crystal's structure and ground state.", "The gap in r²SCAN is typically 20 to 30% too narrow, by our tests."], "structure": {"cell": {"a": 13.911, "b": 4.55, "c": 9.665}, "sites": [["La", "8d", 0.1404, 0.041, 0.0263], ["Ge", "4c", 0, 0.5783, 0.25], ["B", "8d", 0.2005, 0.4653, 0.2947], ["O", "8d", 0.0051, 0.2057, 0.8971], ["O", "8d", 0.1056, 0.3588, 0.2338], ["O", "8d", 0.193, 0.4614, 0.4425], ["O", "8d", 0.2226, 0.235, 0.7387]], "relaxed_in": "r²SCAN", "starting_structure": "a guess, made by putting other elements into another crystal's structure, and relaxing or resizing it with learned potentials"}, "values": {"sites": {"La": {"Vzz_1e21_V_per_m2": 17.4, "asymmetry": 0.52, "isotope": "139La", "quadrupole_coupling_size_MHz": 86.6, "highest_NQR_line_MHz": 18.0}, "Ge": {"Vzz_1e21_V_per_m2": -5.33, "asymmetry": 0.02, "isotope": "73Ge", "quadrupole_coupling_size_MHz": 25.3, "highest_NQR_line_MHz": 4.21}, "B": {"Vzz_1e21_V_per_m2": -0.64, "asymmetry": 0.44, "Vzz_axis": "towards a neighbouring O", "isotope": "11B", "quadrupole_coupling_size_MHz": 0.63, "highest_NQR_line_MHz": 0.325}, "O1": {"Vzz_1e21_V_per_m2": 8.76, "asymmetry": 0.09, "isotope": "17O", "quadrupole_coupling_size_MHz": 5.42, "highest_NQR_line_MHz": 1.62}, "O2": {"Vzz_1e21_V_per_m2": 10.2, "asymmetry": 0.69, "isotope": "17O", "quadrupole_coupling_size_MHz": 6.3, "highest_NQR_line_MHz": 1.75}, "O3": {"Vzz_1e21_V_per_m2": 6.29, "asymmetry": 0.14, "isotope": "17O", "quadrupole_coupling_size_MHz": 3.9, "highest_NQR_line_MHz": 1.16}, "O4": {"Vzz_1e21_V_per_m2": 8.2, "asymmetry": 0.49, "isotope": "17O", "quadrupole_coupling_size_MHz": 5.07, "highest_NQR_line_MHz": 1.46}}}, "ground_state": {"method": "r²SCAN", "program": "dft", "energy_above_hull_meV_per_atom": 2, "magnetic_order": "none"}, "notes_on_the_results": {"notes": ["By Löwdin's projections, B's p orbital along the axis of Vzz holds 0.62 electrons, and the two across it 0.59 each on average. These counts move charge from anions to cations, so they compare only between sites with like neighbours, and to about 0.03 electron. In our tests an imbalance of under 0.2 electron followed the gradient poorly."]}, "run_times": {"this_property": ["r²SCAN single point with electric field gradients (52 atoms, 72 k-points): 20 s on 16 vCPUs (AMD EPYC).", "r²SCAN single point (52 atoms, 72 k-points): 36 s on 16 vCPUs (AMD EPYC).", "Together these used 15 vCPU-minutes."]}}